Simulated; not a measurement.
{"formula": "V6O5F19", "space_group": "P1", "property": "electric field gradients and quadrupole couplings", "method": {"name": "r²SCAN+U+rVV10 (U = 1 eV on V)", "program": "dft", "known_error": "In our tests on 74 crystals, none a known magnet or with a U, 83 quadrupole couplings lay typically 10% from the measured ones, but small ones can be far off, and in four salts with nearly degenerate d orbitals Fe's Mössbauer splittings were mostly 1.6 to 3 times too large."}, "notes": ["The gradients are for atoms at rest. Vzz is the tensor's principal value of largest size. A coupling is the size of eQVzz/h, for the isotope's tabulated quadrupole moment Q (Stone, IAEA, INDC(NDS)-0833, 2021). A site's number counts its element's sites in the structure's order.", "The gradients are those of the magnetic state, whose order, uneven filling of the orbitals or slight distortion can give a site a gradient or an asymmetry that the structure's symmetry forbids. Where it makes a site's atoms differ, the largest is given. An NQR line leaves out the hyperfine field of that order, which would split it.", "The remaining notes are on the crystal's structure and ground state.", "In our tests on five chlorides and bromides, the gap in r²SCAN with a U was up to 1.5 eV too narrow. We have tested no fluoride, whose gap may be several eV too narrow.", "r²SCAN+U+rVV10 can choose the wrong magnetic order, or give one to a crystal that really has none.", "A U can give moments to a compound with one d electron that really has none, as it does the metal SrVO₃, and VO₂, whose ions really pair."], "caution": "Some of these results are doubtful; see the notes after them.", "structure": {"cell": {"a": 5.042, "b": 5.377, "c": 13.729, "alpha": 81.16, "beta": 89.94, "gamma": 89.49}, "sites": [["V", "1a", 0, 0, 0], ["V", "1a", -0.0065, 0.5608, 0.6661], ["V", "1a", 0.0994, 0.273, 0.3426], ["V", "1a", 0.4783, 0.0303, 0.6728], ["V", "1a", 0.535, 0.5018, 0.9998], ["V", "1a", 0.5976, 0.742, 0.3266], ["O", "1a", 0.3403, 0.4478, 0.3666], ["O", "1a", 0.3092, 0.7786, 0.7], ["O", "1a", 0.7083, 0.7518, 0.9709], ["O", "1a", 0.84, 0.5648, 0.3021], ["O", "1a", 0.8241, 0.2517, 0.9713], ["F", "1a", 0.1255, 0.284, 0.2163], ["F", "1a", 0.1204, 0.9428, 0.8867], ["F", "1a", 0.1285, 0.6185, 0.5493], ["F", "1a", 0.2011, 0.2583, 0.7005], ["F", "1a", 0.2267, 0.6226, 0.0362], ["F", "1a", 0.2328, -0.0375, 0.3689], ["F", "1a", 0.3049, 0.1191, 0.0366], ["F", "1a", 0.403, 0.78, 0.2207], ["F", "1a", 0.403, 0.1248, 0.5495], ["F", "1a", 0.4119, 0.4433, 0.8873], ["F", "1a", 0.6253, 0.725, 0.4532], ["F", "1a", 0.6241, 0.065, 0.7844], ["F", "1a", 0.6276, 0.3902, 0.1201], ["F", "1a", 0.7055, 0.3878, 0.6357], ["F", "1a", 0.7304, 0.0492, 0.3009], ["F", "1a", 0.7934, 0.8806, 0.635], ["F", "1a", 0.9015, 0.8895, 0.1197], ["F", "1a", 0.9051, 0.2338, 0.4487], ["F", "1a", 0.9103, 0.5622, 0.7883]], "relaxed_in": "r²SCAN+U+rVV10 (U = 1 eV on V)", "starting_structure": "a calculated one from the Materials Project"}, "values": {"sites": {"V1": {"Vzz_1e21_V_per_m2": -7.51, "asymmetry": 0.83, "Vzz_axis": "towards a neighbouring F", "isotope": "51V", "quadrupole_coupling_size_MHz": 9.44, "highest_NQR_line_MHz": 1.87}, "V2": {"Vzz_1e21_V_per_m2": 4.09, "asymmetry": 0.68, "Vzz_axis": "towards a neighbouring F", "isotope": "51V", "quadrupole_coupling_size_MHz": 5.15, "highest_NQR_line_MHz": 1.05}, "V3": {"Vzz_1e21_V_per_m2": -7.49, "asymmetry": 0.85, "Vzz_axis": "towards a neighbouring F", "isotope": "51V", "quadrupole_coupling_size_MHz": 9.42, "highest_NQR_line_MHz": 1.86}, "V4": {"Vzz_1e21_V_per_m2": 9.36, "asymmetry": 0.81, "Vzz_axis": "at 90° to its shortest bond (to O)", "isotope": "51V", "quadrupole_coupling_size_MHz": 11.8, "highest_NQR_line_MHz": 2.35}, "V5": {"Vzz_1e21_V_per_m2": -7.52, "asymmetry": 0.77, "Vzz_axis": "at 87° to its shortest bond (to O)", "isotope": "51V", "quadrupole_coupling_size_MHz": 9.45, "highest_NQR_line_MHz": 1.9}, "V6": {"Vzz_1e21_V_per_m2": -7.53, "asymmetry": 0.89, "Vzz_axis": "towards a neighbouring F", "isotope": "51V", "quadrupole_coupling_size_MHz": 9.46, "highest_NQR_line_MHz": 1.86}, "O1": {"Vzz_1e21_V_per_m2": -4.07, "asymmetry": 0.25, "isotope": "17O", "quadrupole_coupling_size_MHz": 2.52, "highest_NQR_line_MHz": 0.747}, "O2": {"Vzz_1e21_V_per_m2": -3.98, "asymmetry": 0.44, "isotope": "17O", "quadrupole_coupling_size_MHz": 2.46, "highest_NQR_line_MHz": 0.714}, "O3": {"Vzz_1e21_V_per_m2": -4.08, "asymmetry": 0.17, "isotope": "17O", "quadrupole_coupling_size_MHz": 2.52, "highest_NQR_line_MHz": 0.753}, "O4": {"Vzz_1e21_V_per_m2": -3.98, "asymmetry": 0.27, "isotope": "17O", "quadrupole_coupling_size_MHz": 2.46, "highest_NQR_line_MHz": 0.729}, "O5": {"Vzz_1e21_V_per_m2": -3.96, "asymmetry": 0.19, "isotope": "17O", "quadrupole_coupling_size_MHz": 2.45, "highest_NQR_line_MHz": 0.731}, "F1": {"Vzz_1e21_V_per_m2": 7.86, "asymmetry": 0.49}, "F2": {"Vzz_1e21_V_per_m2": 8.33, "asymmetry": 0.54}, "F3": {"Vzz_1e21_V_per_m2": 4.3, "asymmetry": 0.66}, "F4": {"Vzz_1e21_V_per_m2": 13.6, "asymmetry": 0.16}, "F5": {"Vzz_1e21_V_per_m2": 9.99, "asymmetry": 0.18}, "F6": {"Vzz_1e21_V_per_m2": 10.1, "asymmetry": 0.24}, "F7": {"Vzz_1e21_V_per_m2": 9.89, "asymmetry": 0.13}, "F8": {"Vzz_1e21_V_per_m2": 8.33, "asymmetry": 0.47}, "F9": {"Vzz_1e21_V_per_m2": 7.03, "asymmetry": 0.8}, "F10": {"Vzz_1e21_V_per_m2": 8.23, "asymmetry": 0.53}, "F11": {"Vzz_1e21_V_per_m2": 7.97, "asymmetry": 0.48}, "F12": {"Vzz_1e21_V_per_m2": 7.16, "asymmetry": 0.94}, "F13": {"Vzz_1e21_V_per_m2": 7.84, "asymmetry": 0.35}, "F14": {"Vzz_1e21_V_per_m2": 10.7, "asymmetry": 0.17}, "F15": {"Vzz_1e21_V_per_m2": 10.0, "asymmetry": 0.22}, "F16": {"Vzz_1e21_V_per_m2": 12.5, "asymmetry": 0.3}, "F17": {"Vzz_1e21_V_per_m2": 8.01, "asymmetry": 0.37}, "F18": {"Vzz_1e21_V_per_m2": 8.28, "asymmetry": 0.48}, "F19": {"Vzz_1e21_V_per_m2": 4.47, "asymmetry": 0.55}}}, "ground_state": {"method": "r²SCAN+U+rVV10", "program": "dft", "energy_above_hull_meV_per_atom": 21, "magnetic_order": "antiferromagnetic"}, "notes_on_the_results": {"notes": ["By Löwdin's projections, V4's d orbitals hold 3.01 electrons, and dxy + dx²−y² − (dxz + dyz)/2 − dz² is +0.25, with z along the axis of Vzz; V5's d orbitals hold 3.03 electrons, and dxy + dx²−y² − (dxz + dyz)/2 − dz² is +0.07, with z along the axis of Vzz; V6's d orbitals hold 3.02 electrons, and dxy + dx²−y² − (dxz + dyz)/2 − dz² is +0.05, with z along the axis of Vzz. These counts move charge from anions to cations, so they compare only between sites with like neighbours, and to about 0.03 electron. A positive imbalance makes Vzz more positive, but uneven p orbitals, which aren't counted, often outweigh it.", "Where the asymmetry is near 1, Vzz's sign and axis say little.", "The remaining notes are on the crystal's structure and ground state.", "The crystal's relaxation moved far from the starting structure.", "Another structure of this formula, one from the Materials Project in space group P1 too but with its atoms arranged differently, lies 5 meV per atom below the crystal.", "The electrons with a U may settle in several states, and this is the lowest that a search found in this cell."]}, "run_times": {"this_property": ["r²SCAN+U+rVV10 single point with electric field gradients (60 atoms, 60 k-points, spin-polarised): 4.2 min on 16 vCPUs (AMD EPYC).", "r²SCAN+U+rVV10 single point (60 atoms, 60 k-points, spin-polarised): 6.6 min on 16 vCPUs (AMD EPYC).", "Together these used 2.9 vCPU-hours."]}}